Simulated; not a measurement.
{"formula": "MoI2", "space_group": "Cmce", "property": "relaxed structure and ground state", "method": {"name": "AM05", "program": "VASP 6.6.1", "in_general": "The crystal is relaxed with density functional theory in VASP, a plane-wave PAW code, using AM05, a GGA functional, with spin. DFT starts from a learned potential's guess (PET-MAD or PET-OMat) where that lies near the starting structure, and from the starting structure too where the guess goes far. A few collinear magnetic orders are tried wherever a moment survives, and the relaxation keeps the starting symmetry unless such an order lowers it. All this is at 0 K, for perfectly ordered crystals, without zero-point energy, spin–orbit coupling, a Hubbard U or long-range dispersion forces. VASP gives the energies, forces and stresses, and our own optimiser moves the atoms and the cell, with the stress corrected for the finite cutoff.", "caveats": ["Spin–orbit coupling, which is left out, may narrow this gap. In our tests on 207 iodides, pooled over methods from PBE and r²SCAN to hybrids and G₀W₀, it took 0.2 eV off the gap in the median, and up to 0.5."]}, "values": {"volume_Å3_per_atom": 40.36, "density_g_per_cm3": 4.8, "formation_energy_eV_per_atom": -0.389, "band_gap_eV": 1.76, "least_direct_gap_eV": 1.76, "magnetic_order": "none"}, "structure": {"cell": {"a": 17.89, "b": 12.749, "c": 12.742}, "sites": [["Mo", "8d", 0.1052, 0, 0], ["Mo", "8f", 0, 0.07, 0.1297], ["Mo", "8f", 0, 0.1297, 0.93], ["I", "8d", 0.2623, 0, 0], ["I", "8f", 0, 0.1623, 0.3377], ["I", "16g", 0.1086, 0.0622, 0.7929], ["I", "16g", 0.1086, 0.2069, 0.0623]], "relaxed_in": "AM05", "starting_structure": "a measured one from the Crystallography Open Database", "before_relaxation": {"space_group": "Cmce", "cell": {"a": 15.803, "b": 12.562, "c": 12.562}, "sites": [["Mo", "8d", 0.1193, 0, 0], ["Mo", "8f", 0, 0.0654, 0.1356], ["Mo", "8f", 0, 0.1357, 0.9347], ["I", "8d", 0.2968, 0, 0], ["I", "8f", 0, 0.1505, 0.3492], ["I", "16g", 0.1233, 0.0736, 0.7915], ["I", "16g", 0.1237, 0.2086, 0.0733]]}}, "measured": ["Measured at an unlisted temperature: a = 15.803 Å, b = 12.562 Å and c = 12.562 Å (Zhurnal Neorganicheskoi Khimii 26, 1964, 1981; COD 1529547). The relaxed volume is 16.5% larger. In the measured cell, the relaxed fractional coordinates put the farthest atom 0.55 Å from its measured place."], "notes_on_the_results": {"notes": ["Relaxed MoI₂: space group Cmce, 36 atoms in the primitive cell, 40.36 Å³ per atom, 4.80 g/cm³", "Neighbours: Mo1, Mo2 and Mo3 have 4 Mo at 2.66 Å and 5 I at 2.75 to 2.90 Å. I1 has 1 Mo at 2.81 Å. I2 has 2 Mo at 2.90 Å (138° apart). I3 and I4 have 3 Mo at 2.75 to 2.76 Å.", "The strongest bonds, judged by their lengths, form layers, and the shortest contact between those is I–I at 4.46 Å.", "DFT ends in this structure both from the starting structure and from a learned potential's guess.", "Formation energy: −0.389 eV per atom, from bcc Mo (space group Im-3m) and solid I₂ (space group Cmce).", "Magnetism: no moments survive from a start with parallel spins.", "Band gap (AM05): 1.76 eV, direct, at Γ. The valence bands are as high at the zone-boundary point k = (1, 0, 0), to within 0.01 eV. Spin–orbit coupling, which is left out, may narrow this gap. In our tests on 207 iodides, pooled over methods from PBE and r²SCAN to hybrids and G₀W₀, it took 0.2 eV off the gap in the median, and up to 0.5. Here k is in the reciprocal axes of the conventional cell."]}, "run_times": {"this_calculation": ["The learned potential PET-MAD, first guess at the structure, which DFT may not use (36 atoms): 13 s on 4 vCPUs (Intel Xeon).", "VASP, AM05 single point, 2 runs (36 atoms, 4 k-points, spin-polarised, light settings): 4.8 to 49 min each on 32 vCPUs.", "The learned potential PET-OMat, finite-difference Hessian to precondition DFT's relaxation, 5 runs (36 atoms): 10 to 17 s each on 4 vCPUs, summing to 67 s.", "VASP, AM05 relaxation, 5 runs (36 atoms): from 25 min (4 k-points, 4 steps) to 54 min (16 k-points, 4 steps) on 32 vCPUs (AMD EPYC), summing to 3.0 h.", "VASP, AM05 single point with band energies (36 atoms, 8 k-points, bands at 93 k-points): 31 min on 32 vCPUs (AMD EPYC).", "Together these used 140 vCPU-hours."]}}